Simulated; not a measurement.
{"material": "amorphous SiO₂/largely crystalline HfO₂ with an oxide layer of 75% B and 25% Ga", "family": "dipole layers between amorphous silica and largely crystalline hafnia", "design": {"dopant": "B", "codopant": "Ga", "share": 25}, "added_cations_1e14_per_cm2": {"B": 5.44, "Ga": 1.81}, "method": "Learned potentials made this structure. NEP89 quenched the two films, and PET-MAD relaxed them, and then, with every mass set to 25 u, melted the middle of the stack at 5000 K, held it at 3200 K for 4.5 ps, cooled it to 1400 K in 9 ps and then to 100 K, and relaxed it. r²SCAN at 500 eV (PAW, Γ point, dipole correction) then relaxed it for up to 12 steps, towards 0.12 eV/Å. Atoms tagged 0 stayed where the potentials put them, and those tagged 2 moved as one body. The undoped stacks' and crystalline oxides' values were calculated beforehand in the DFT code, with the same PAW files. A threshold shift is the vacuum step of a blank, which is the same stack with a layer of HfO₂, less this stack's.", "check_against_measurements": "This method missed its check: for six elements, differences between mean shifts were 0.32 V off, where 0.25 was allowed and predicting no change gives 0.44. That supports a large change's direction, and not its size. The other quantities are unchecked. No measured shift was compared for B. No measured shift was compared for Ga.", "limits": "There is no silicon channel, gate metal or fixed charge, and the layer was put at the interface by hand. The potentials have no explicit long-range electrostatics. PET-MAD's energies favour large dipoles more than r²SCAN's do, so it probably exaggerates differences between layers. The slab's free faces can set its gap. The melt's height is fixed by an assumed volume for each oxide, which the added thickness mostly repeats.", "note": "This is one small glass. Its step scatters from glass to glass by 0.6 to 1.2 V, depending on the layer, so only the mean of many is a prediction. A state's shares are as the DFT code divides it among the atoms, and another division would give other shares.", "zero_of_the_shifts": "The blank only adds HfO₂ to HfO₂, which should shift nothing, yet its vacuum step lies 0.26 ± 0.05 V from that of the stack with no layer, for an unknown cause. So the zero of these shifts is unsure by about that much, and those from the blank were mostly more negative than the measured ones.", "threshold_shift_of_all_cells_V": {"mean": 0.026, "standard_error": 0.08, "cells": 128, "mean_from_the_stack_with_no_layer": 0.29}, "r2SCAN": {"vacuum_step_hafnia_less_silica_eV": -2.578, "slab_gap_eV": 3.781, "highest_filled_state_shares": {"O": 0.95, "Si": 0.02, "Hf": 0.01, "B": 0.01, "Ga": 0.0}, "lowest_empty_state_shares": {"O": 0.4, "Si": 0.0, "Hf": 0.6, "B": 0.0, "Ga": 0.0}, "threshold_shift_V": 0.683, "largest_force_left_eV_per_angstrom": 1.102, "dopants": {"B": {"effective_coordination_number": 2.93, "oxygen_bond_angstrom": 1.37, "share_of_its_oxygens_on_Si": 0.25, "share_of_its_oxygens_on_Hf": 0.56}, "Ga": {"effective_coordination_number": 3.88, "oxygen_bond_angstrom": 1.857, "share_of_its_oxygens_on_Si": 0.56, "share_of_its_oxygens_on_Hf": 0.33}}, "Si_O_Si_bridges": 43, "oxygens_on_one_Si": 10, "O_O_bonds": 0}, "structure_from_the_learned_potentials": {"cell_angstrom": [10.5, 10.5, 29.0], "elements": "O O O O Si Si O Si Si Si Si O O Si O O O O Si O O O Si O O O Si Si O Si Si Si Si O O O O Si O O O Si O Si O O O O Si O O O O O O Si Si O Si O O O O O Si O O O O Si O O Hf O O O O O O O O O O O O O O Hf O Hf O Hf O O Hf O O O O O Hf Hf O Hf O O O O O Hf O Hf Hf Hf O Hf O Hf O Hf O O O O O O Hf Hf Hf O Hf O O O Hf Hf Hf O O O O Hf Hf O O B O Ga O Ga O B O O B B O O O B O O O B", "tags": "11100110101111110100100100100100010101110111101110000011010011101010010111211112112221122211221212112121222222211222121212121112221211212112111211111111111111111111", "positions_angstrom": [[1.92, 3.439, 11.211], [9.927, 8.265, 14.637], [0.592, 5.327, 13.611], [1.158, 9.436, 7.53], [10.282, 9.322, 8.336], [6.651, 6.192, 12.963], [5.144, 7.443, 13.293], [3.871, 9.848, 6.844], [2.656, 3.022, 12.63], [7.702, 5.45, 6.795], [3.858, 0.184, 9.724], [3.985, 7.226, 10.978], [1.28, 5.945, 11.036], [9.133, 8.095, 13.219], [2.308, 7.203, 13.022], [8.019, 3.578, 10.521], [6.388, 6.367, 6.596], [1.218, 10.439, 13.05], [8.786, 3.986, 9.188], [4.925, 8.612, 6.674], [10.331, 4.288, 9.601], [4.45, 1.598, 9.165], [5.206, 7.167, 7.357], [5.094, 10.106, 10.57], [5.641, 7.363, 8.922], [8.546, 9.056, 5.756], [4.79, 4.104, 14.281], [4.771, 2.083, 7.652], [7.656, 3.997, 6.061], [1.31, 4.589, 10.201], [1.164, 9.407, 5.918], [3.706, 4.853, 8.252], [9.131, 0.048, 6.159], [4.753, 5.029, 9.514], [3.899, 6.18, 7.316], [5.876, 5.263, 14.104], [9.299, 10.493, 7.788], [8.159, 2.364, 11.574], [7.63, 9.851, 10.565], [5.354, 2.737, 14.904], [9.624, 7.906, 7.875], [9.162, 10.167, 11.001], [3.964, 4.006, 12.902], [6.395, 0.03, 11.411], [6.277, 10.1, 12.933], [0.422, 7.996, 5.51], [2.52, 0.116, 10.639], [6.326, 6.177, 11.356], [5.204, 6.448, 10.209], [3.931, 3.467, 7.42], [6.352, 2.299, 7.52], [4.395, 0.877, 6.609], [0.125, 0.099, 5.452], [2.744, 9.601, 5.659], [7.557, 7.593, 13.488], [2.605, 0.1, 12.28], [9.46, 7.758, 6.24], [9.174, 9.553, 12.526], [7.792, 2.586, 6.866], [8.871, 6.288, 6.019], [8.304, 4.07, 15.108], [6.72, 1.626, 11.496], [8.025, 5.242, 13.005], [8.246, 1.367, 5.877], [3.735, 7.784, 12.485], [8.867, 2.793, 8.077], [3.303, 1.534, 12.556], [2.251, 5.004, 8.951], [7.91, 5.144, 8.401], [0.951, 6.418, 12.522], [3.472, 9.816, 8.432], [10.233, 9.508, 9.958], [1.361, 4.577, 15.286], [5.338, 4.93, 17.325], [1.371, 9.541, 23.545], [3.018, 9.398, 19.818], [9.318, 1.282, 11.149], [7.325, 1.485, 14.876], [8.628, 7.398, 17.652], [6.613, 6.042, 23.548], [5.919, 7.776, 17.449], [5.647, 6.103, 19.552], [1.685, 7.79, 21.728], [9.429, 9.545, 23.495], [9.425, 6.05, 23.502], [9.482, 0.607, 14.948], [8.285, 2.553, 19.944], [5.466, 0.793, 23.116], [4.216, 4.3, 21.535], [8.058, 6.046, 22.026], [0.636, 8.222, 18.276], [4.304, 7.699, 19.466], [4.216, 0.793, 21.53], [6.941, 4.295, 21.732], [7.021, 6.111, 18.062], [6.94, 0.794, 21.732], [3.157, 6.13, 19.849], [4.172, 6.053, 23.493], [8.134, 6.016, 19.831], [0.134, 5.83, 19.368], [5.47, 4.294, 23.12], [1.755, 2.396, 18.183], [6.94, 7.794, 21.734], [4.445, 4.336, 19.445], [1.689, 0.793, 21.728], [9.468, 0.794, 21.542], [9.427, 2.544, 23.497], [6.614, 9.544, 23.548], [1.686, 4.296, 21.722], [2.804, 9.542, 22.012], [4.172, 9.545, 23.485], [9.391, 0.91, 19.39], [2.042, 9.656, 17.886], [0.223, 0.792, 23.123], [9.467, 4.296, 21.543], [5.465, 7.794, 23.12], [4.93, 8.924, 15.64], [0.224, 4.293, 23.124], [3.274, 3.986, 17.756], [0.221, 7.791, 23.126], [3.194, 0.887, 17.877], [1.37, 6.039, 23.546], [8.732, 9.492, 19.896], [1.37, 2.546, 23.539], [9.948, 5.479, 16.043], [5.527, 2.676, 19.332], [4.512, 1.02, 19.439], [2.806, 6.044, 22.015], [8.056, 9.544, 22.024], [4.173, 2.545, 23.484], [9.453, 4.278, 19.42], [6.614, 2.544, 23.544], [8.55, 2.955, 13.03], [7.539, 9.674, 15.394], [8.058, 2.544, 22.022], [9.624, 7.58, 19.439], [2.805, 2.546, 22.01], [5.747, 1.073, 16.592], [8.316, 4.555, 17.493], [9.468, 7.791, 21.542], [0.692, 0.543, 18.435], [0.182, 7.424, 16.394], [6.778, 10.055, 17.331], [4.215, 7.792, 21.532], [3.716, 4.58, 15.502], [8.171, 0.421, 15.046], [0.228, 2.769, 19.396], [6.122, 8.877, 14.19], [3.011, 2.625, 19.907], [0.373, 10.049, 14.572], [1.818, 3.098, 13.983], [6.136, 1.758, 15.466], [10.059, 7.226, 12.264], [3.616, 8.175, 17.519], [8.859, 4.674, 16.173], [4.767, 8.23, 16.759], [3.583, 9.376, 12.701], [0.9, 3.203, 16.652], [8.279, 0.614, 17.799], [8.32, 4.119, 13.699], [1.265, 9.351, 16.04], [5.616, 9.889, 19.011], [1.754, 6.417, 16.075], [4.138, 4.514, 16.825]]}, "structure_after_r2SCAN": {"cell_angstrom": [10.5, 10.5, 29.0], "elements": "O O O O Si Si O Si Si Si Si O O Si O O O O Si O O O Si O O O Si Si O Si Si Si Si O O O O Si O O O Si O Si O O O O Si O O O O O O Si Si O Si O O O O O Si O O O O Si O O Hf O O O O O O O O O O O O O O Hf O Hf O Hf O O Hf O O O O O Hf Hf O Hf O O O O O Hf O Hf Hf Hf O Hf O Hf O Hf O O O O O O Hf Hf Hf O Hf O O O Hf Hf Hf O O O O Hf Hf O O B O Ga O Ga O B O O B B O O O B O O O B", "tags": "11100110101111110100100100100100010101110111101110000011010011101010010111211112112221122211221212112121222222211222121212121112221211212112111211111111111111111111", "positions_angstrom": [[1.973, 3.533, 11.233], [9.751, 8.474, 14.633], [0.36, 5.296, 13.406], [1.158, 9.436, 7.53], [10.282, 9.322, 8.336], [6.656, 6.266, 12.91], [5.054, 7.499, 13.244], [3.871, 9.848, 6.844], [2.737, 3.049, 12.606], [7.702, 5.45, 6.795], [3.804, 0.211, 9.71], [3.909, 7.174, 10.939], [1.125, 6.005, 10.911], [9.03, 8.197, 13.201], [2.261, 7.028, 12.995], [7.962, 3.638, 10.498], [6.388, 6.367, 6.596], [1.026, 10.583, 12.939], [8.786, 3.986, 9.188], [4.925, 8.612, 6.674], [10.337, 4.199, 9.614], [4.45, 1.598, 9.165], [5.206, 7.167, 7.357], [4.998, 10.095, 10.589], [5.641, 7.363, 8.922], [8.546, 9.056, 5.756], [4.74, 4.27, 14.27], [4.771, 2.083, 7.652], [7.656, 3.997, 6.061], [1.295, 4.601, 10.175], [1.164, 9.407, 5.918], [3.706, 4.853, 8.252], [9.131, 0.048, 6.159], [4.755, 5.02, 9.509], [3.899, 6.18, 7.316], [5.923, 5.325, 14.065], [9.299, 10.493, 7.788], [8.059, 2.404, 11.522], [7.565, 9.907, 10.469], [5.019, 3.088, 15.362], [9.624, 7.906, 7.875], [9.09, 10.223, 10.935], [4.142, 3.905, 12.821], [6.336, 0.072, 11.333], [6.287, 10.17, 12.867], [0.422, 7.996, 5.51], [2.437, 0.221, 10.577], [6.304, 6.249, 11.323], [5.171, 6.451, 10.186], [3.931, 3.467, 7.42], [6.352, 2.299, 7.52], [4.395, 0.877, 6.609], [0.125, 0.099, 5.452], [2.744, 9.601, 5.659], [7.478, 7.671, 13.479], [2.442, 0.133, 12.213], [9.46, 7.758, 6.24], [9.066, 9.641, 12.475], [7.792, 2.586, 6.866], [8.871, 6.288, 6.019], [8.303, 4.202, 15.008], [6.622, 1.673, 11.39], [8.041, 5.338, 12.899], [8.246, 1.367, 5.877], [3.634, 7.751, 12.433], [8.867, 2.793, 8.077], [3.222, 1.507, 12.585], [2.251, 5.004, 8.951], [7.91, 5.144, 8.401], [0.834, 6.447, 12.402], [3.472, 9.816, 8.432], [10.199, 9.535, 9.959], [1.306, 4.863, 15.038], [5.005, 5.593, 17.079], [1.14, 10.201, 23.215], [2.766, 10.052, 19.518], [9.231, 1.338, 11.093], [6.849, 1.696, 14.952], [7.983, 8.274, 17.603], [6.383, 6.703, 23.218], [5.468, 8.316, 17.219], [5.419, 6.705, 19.347], [1.455, 8.451, 21.398], [9.198, 10.206, 23.165], [9.194, 6.71, 23.172], [9.041, 0.814, 14.725], [8.014, 3.244, 19.579], [5.235, 1.453, 22.786], [3.985, 4.96, 21.205], [7.827, 6.706, 21.696], [0.308, 8.971, 18.162], [4.089, 8.397, 19.147], [3.985, 1.453, 21.2], [6.711, 4.955, 21.402], [6.652, 6.707, 17.807], [6.71, 1.454, 21.402], [2.9, 6.764, 19.543], [3.941, 6.713, 23.163], [7.951, 6.614, 19.571], [-0.308, 6.529, 18.239], [5.239, 4.955, 22.79], [1.502, 2.999, 17.937], [6.709, 8.455, 21.404], [4.125, 4.965, 19.134], [1.458, 1.453, 21.398], [9.237, 1.455, 21.212], [9.197, 3.204, 23.167], [6.384, 10.205, 23.218], [1.456, 4.957, 21.392], [2.573, 10.202, 21.682], [3.942, 10.206, 23.155], [9.144, 1.626, 19.052], [1.744, 10.295, 17.612], [-0.008, 1.453, 22.793], [9.236, 4.957, 21.213], [5.235, 8.454, 22.79], [4.449, 9.205, 15.236], [-0.007, 4.954, 22.794], [2.97, 4.57, 17.403], [-0.01, 8.452, 22.796], [2.914, 1.511, 17.541], [1.139, 6.7, 23.216], [8.297, 10.173, 19.528], [1.14, 3.207, 23.209], [9.593, 6.055, 15.722], [5.258, 3.336, 19.018], [4.386, 1.589, 18.939], [2.576, 6.705, 21.685], [7.825, 10.205, 21.694], [3.942, 3.206, 23.154], [9.158, 4.919, 19.042], [6.384, 3.204, 23.214], [8.389, 2.994, 12.989], [7.162, 9.92, 15.474], [7.827, 3.204, 21.692], [9.26, 8.263, 19.142], [2.574, 3.206, 21.68], [5.533, 1.327, 16.939], [7.968, 5.167, 17.214], [9.238, 8.452, 21.212], [0.435, 1.224, 18.194], [0.15, 7.682, 16.392], [6.873, 10.25, 17.554], [3.984, 8.453, 21.202], [3.566, 5.106, 15.175], [7.751, 0.648, 15.004], [-0.013, 3.467, 19.158], [5.901, 9.027, 14.125], [2.781, 3.266, 19.586], [-0.014, 10.31, 14.379], [1.956, 3.299, 13.986], [5.814, 2.02, 15.766], [10.032, 7.389, 12.263], [3.242, 8.829, 17.276], [8.638, 5.131, 15.925], [4.356, 8.768, 16.46], [3.324, 9.325, 12.582], [0.538, 3.718, 16.42], [8.121, 1.252, 17.467], [8.272, 4.201, 13.608], [1.004, 9.763, 15.849], [5.422, 10.271, 19.036], [1.661, 6.69, 15.964], [3.86, 5.117, 16.517]]}, "run_times": ["melt and quench of 2 cells with the learned potential PET-MAD, 64 runs (164 atoms): 2,203 to 5,410 s each on 4 vCPUs (AMD EPYC, Intel Xeon).", "r²SCAN relaxation, 128 runs (164 atoms): 99 to 746 s each on 16 vCPUs (AMD EPYC, Intel Xeon).", "HSE06 single point, 4 runs (164 atoms): 382 to 985 s each on 16 vCPUs (AMD EPYC, Intel Xeon)."]}